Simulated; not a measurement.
{"formula": "AlH3", "space_group": "Cmcm", "property": "phonon spectrum", "method": {"name": "harmonic phonons by finite displacements in r²SCAN", "program": "The DFT code for the forces and phonopy 4.13 for the interpolation, with our own scripts for the force constants and sums", "known_error": "In our tests of r²SCAN on insulators without moments, the highest optical frequency at Γ, without any longitudinal shift, was typically 1.3% from the measured one (91 crystals) and the entropy at 298 K 1.2% (62), with nine in ten within about 6 and 4%, but one soft polar mode was 30% too low."}, "notes": ["The force constants are from frozen waves at 6 distinct wavevectors, on a superlattice that is at least 12 Å across.", "The LO–TO splitting is from Born charges and ε∞ found by perturbation theory with r²SCAN.", "The sums over the modes are given whether or not the crystal survives to each temperature, and leave out anharmonicity and thermal expansion.", "An instability between the calculated wavevectors could be missed, as could a weak one to a uniform strain.", "The Debye temperature is that of a Debye spectrum with the same mean frequency, and can lie far from the usual one, which rests on the sound waves.", "The dispersion's lines are in the reciprocal axes of the conventional cell, and run from Γ up to the wave that doubles the primitive cell. A point with * is interpolated, which is least sure for the lowest branches, and can make a real mode imaginary. At ζ = 0 the longitudinal modes have their shift for that direction.", "Wavevectors q are in the reciprocal axes of the conventional cell. After ≡ comes the shortest equivalent one.", "The remaining notes are on the crystal's structure and ground state.", "The gap in r²SCAN is typically 20 to 30% too narrow, by our tests."], "structure": {"cell": {"a": 6.475, "b": 11.053, "c": 6.55}, "sites": [["Al", "4a", 0, 0, 0], ["Al", "8d", 0.25, 0.25, 0], ["H", "4c", 0, 0.0436, 0.25], ["H", "8f", 0, 0.2858, 0.0554], ["H", "8g", 0.2064, 0.7143, 0.25], ["H", "16h", 0.1907, 0.1024, 0.5499]], "relaxed_in": "r²SCAN", "starting_structure": "a calculated one from the Materials Project"}, "values": {"has_imaginary_modes": false, "highest_frequency_cm-1": 2071, "optical_frequencies_at_gamma_cm-1": [150, 153, 170, 174, 178, 204, 300, 301, 316, 319, 329, 340, 352, 356, 381, 402, 436, 519, 617, 622, 639, 653, 669, 678, 690, 713, 731, 756, 766, 771, 773, 776, 824, 825, 833, 880, 906, 907, 910, 910, 955, 977, 987, 994, 1002, 1018, 1021, 1021, 1062, 1071, 1097, 1543, 1575, 1600, 1601, 1760, 1760, 1764, 1768, 1811, 1817, 1827, 1866, 1868, 1957, 1977, 1993, 2053, 2061], "frequencies_at_zone_boundary_cm-1": {"q = (1/2, 1/2, 0)": [86, 108, 147, 167, 176, 201, 215, 248, 250, 258, 275, 286, 317, 329, 333, 348, 357, 374, 375, 500, 577, 581, 619, 626, 633, 656, 664, 681, 710, 710, 755, 760, 771, 796, 805, 814, 831, 843, 871, 919, 926, 930, 944, 965, 968, 969, 991, 994, 1029, 1030, 1040, 1071, 1080, 1081, 1590, 1638, 1659, 1675, 1679, 1692, 1725, 1808, 1817, 1818, 1822, 1828, 1938, 2004, 2004, 2006, 2048, 2065], "q = (1, 0, 0) ≡ (0, 1, 0)": [87, 113, 150, 162, 175, 203, 210, 247, 250, 252, 283, 284, 307, 326, 328, 344, 359, 381, 437, 504, 536, 575, 622, 623, 645, 655, 674, 692, 708, 726, 737, 737, 739, 774, 792, 813, 842, 876, 895, 914, 927, 929, 953, 957, 966, 987, 1002, 1007, 1021, 1031, 1032, 1037, 1090, 1096, 1599, 1631, 1667, 1670, 1672, 1693, 1717, 1807, 1817, 1826, 1834, 1836, 1929, 1990, 1999, 2011, 2045, 2070], "q = (0, 0, 1/2)": [108, 108, 111, 111, 189, 189, 229, 229, 272, 272, 280, 280, 304, 304, 307, 307, 378, 378, 493, 493, 557, 557, 634, 634, 664, 664, 706, 706, 729, 729, 758, 758, 763, 763, 792, 792, 821, 821, 871, 871, 959, 959, 971, 971, 991, 991, 993, 993, 1003, 1003, 1047, 1047, 1084, 1084, 1559, 1559, 1696, 1696, 1698, 1698, 1763, 1763, 1765, 1765, 1867, 1867, 1976, 1976, 2029, 2029, 2040, 2040], "q = (1, 0, 1/2) ≡ (0, 1, 1/2)": [134, 134, 212, 212, 222, 222, 239, 239, 257, 257, 272, 272, 283, 283, 299, 299, 361, 361, 536, 536, 537, 537, 575, 575, 647, 647, 695, 695, 716, 716, 729, 729, 748, 748, 766, 766, 895, 895, 914, 914, 946, 946, 958, 958, 979, 979, 983, 983, 997, 997, 1066, 1066, 1073, 1073, 1664, 1664, 1669, 1669, 1691, 1691, 1733, 1733, 1737, 1737, 1833, 1833, 1990, 1990, 2030, 2030, 2051, 2051], "q = (1/2, 1/2, 1/2)": [136, 136, 215, 215, 220, 220, 240, 240, 259, 259, 267, 267, 290, 290, 302, 302, 353, 353, 498, 498, 548, 548, 604, 604, 655, 655, 669, 669, 708, 708, 736, 736, 761, 761, 784, 784, 871, 871, 928, 928, 932, 932, 953, 953, 973, 973, 985, 985, 1035, 1035, 1055, 1055, 1062, 1062, 1654, 1654, 1678, 1678, 1697, 1697, 1723, 1723, 1751, 1751, 1818, 1818, 1998, 1998, 2036, 2036, 2045, 2045]}, "dispersion_cm-1": {"(ζ, 0, 0)": {"ζ = 0": [0, 0, 0, 150, 153, 170, 174, 178, 204, 301, 315, 316, 319, 329, 340, 354, 356, 381, 402, 436, 519, 617, 622, 653, 669, 678, 690, 706, 713, 756, 766, 771, 773, 776, 807, 824, 825, 833, 880, 907, 910, 910, 916, 955, 977, 987, 994, 1018, 1021, 1021, 1062, 1070, 1071, 1097, 1543, 1575, 1600, 1601, 1760, 1760, 1764, 1811, 1817, 1827, 1864, 1868, 1957, 1958, 1977, 1993, 2053, 2061], "ζ = 1/2*": [109, 141, 141, 148, 174, 198, 206, 227, 242, 266, 270, 312, 323, 331, 339, 340, 344, 364, 401, 489, 574, 586, 595, 631, 648, 666, 674, 705, 712, 718, 740, 743, 756, 788, 806, 818, 829, 850, 881, 908, 925, 926, 935, 961, 983, 984, 992, 993, 1008, 1036, 1039, 1072, 1078, 1087, 1596, 1619, 1660, 1665, 1674, 1734, 1748, 1787, 1796, 1817, 1819, 1827, 1953, 1988, 2012, 2012, 2043, 2067], "ζ = 1": [87, 113, 150, 162, 175, 203, 210, 247, 250, 252, 283, 284, 307, 326, 328, 344, 359, 381, 437, 504, 536, 575, 622, 623, 645, 655, 674, 692, 708, 726, 737, 737, 739, 774, 792, 813, 842, 876, 895, 914, 927, 929, 953, 957, 966, 987, 1002, 1007, 1021, 1031, 1032, 1037, 1090, 1096, 1599, 1631, 1667, 1670, 1672, 1693, 1717, 1807, 1817, 1826, 1834, 1836, 1929, 1990, 1999, 2011, 2045, 2070]}, "(0, ζ, 0)": {"ζ = 0": [0, 0, 0, 150, 153, 170, 174, 178, 204, 300, 315, 316, 319, 329, 341, 352, 368, 382, 402, 436, 519, 617, 622, 639, 653, 669, 678, 690, 731, 737, 766, 771, 773, 776, 821, 825, 833, 843, 880, 906, 907, 910, 955, 963, 980, 987, 994, 1002, 1018, 1021, 1034, 1071, 1093, 1097, 1543, 1575, 1600, 1601, 1760, 1760, 1768, 1811, 1817, 1827, 1866, 1868, 1942, 1957, 1977, 1993, 2053, 2061], "ζ = 1/2*": [71, 79, 125, 163, 168, 173, 174, 199, 216, 281, 309, 313, 317, 325, 336, 350, 369, 392, 402, 438, 559, 592, 620, 634, 656, 656, 678, 697, 704, 719, 754, 755, 759, 787, 788, 821, 840, 884, 887, 901, 905, 923, 956, 963, 975, 989, 998, 1001, 1015, 1020, 1036, 1061, 1093, 1095, 1588, 1597, 1609, 1613, 1720, 1749, 1753, 1810, 1817, 1826, 1847, 1851, 1934, 1980, 1984, 2003, 2050, 2066], "ζ = 1": [87, 113, 150, 162, 175, 203, 210, 247, 250, 252, 283, 284, 307, 326, 328, 344, 359, 381, 437, 504, 536, 575, 622, 623, 645, 655, 674, 692, 708, 726, 737, 737, 739, 774, 792, 813, 842, 876, 895, 914, 927, 929, 953, 957, 966, 987, 1002, 1007, 1021, 1031, 1032, 1037, 1090, 1096, 1599, 1631, 1667, 1670, 1672, 1693, 1717, 1807, 1817, 1826, 1834, 1836, 1929, 1990, 1999, 2011, 2045, 2070]}, "(0, 0, ζ)": {"ζ = 0": [0, 0, 0, 150, 153, 170, 174, 178, 204, 300, 301, 319, 325, 329, 340, 352, 356, 381, 403, 436, 519, 622, 639, 653, 669, 678, 682, 713, 731, 756, 766, 771, 773, 776, 784, 824, 825, 833, 880, 906, 907, 910, 955, 964, 977, 994, 1002, 1018, 1021, 1021, 1032, 1062, 1071, 1097, 1543, 1575, 1600, 1601, 1760, 1761, 1764, 1768, 1811, 1822, 1866, 1868, 1957, 1977, 1993, 1994, 2053, 2061], "ζ = 1/4*": [60, 61, 119, 139, 143, 176, 200, 208, 214, 297, 298, 302, 313, 315, 335, 338, 380, 386, 394, 481, 557, 581, 632, 651, 670, 674, 696, 701, 729, 746, 759, 766, 767, 770, 785, 813, 822, 825, 877, 878, 931, 947, 961, 967, 982, 992, 996, 1010, 1013, 1014, 1037, 1057, 1075, 1093, 1548, 1571, 1628, 1628, 1760, 1761, 1763, 1767, 1774, 1779, 1866, 1867, 1962, 1988, 1999, 2012, 2047, 2056], "ζ = 1/2": [108, 108, 111, 111, 189, 189, 229, 229, 272, 272, 280, 280, 304, 304, 307, 307, 378, 378, 493, 493, 557, 557, 634, 634, 664, 664, 706, 706, 729, 729, 758, 758, 763, 763, 792, 792, 821, 821, 871, 871, 959, 959, 971, 971, 991, 991, 993, 993, 1003, 1003, 1047, 1047, 1084, 1084, 1559, 1559, 1696, 1696, 1698, 1698, 1763, 1763, 1765, 1765, 1867, 1867, 1976, 1976, 2029, 2029, 2040, 2040]}}, "density_of_states": {"bin_width_cm-1": 200, "percent_of_modes": [8, 17, 6, 18, 17, 9, 0, 1, 12, 6, 6]}, "mean_frequency_cm-1": 928, "mean_frequency_by_element_cm-1": {"Al": 306, "H": 1136}, "debye_temperature_of_the_mean_frequency_K": 1780, "widest_gap_cm-1": 446, "branch_groups": [{"branches": 54, "range_cm-1": [0, 1097], "kinetic_energy_percent": {"H": 67, "Al": 33}}, {"branches": 12, "range_cm-1": [1543, 1868], "kinetic_energy_percent": {"H": 99}}, {"branches": 6, "range_cm-1": [1929, 2071], "kinetic_energy_percent": {"H": 99}}], "zero_point_energy_meV_per_atom": 172.6, "vibrational_free_energy_meV_per_atom": {"50 K": 173, "100 K": 172, "200 K": 169, "298 K": 164, "600 K": 125, "1000 K": 36}, "vibrational_entropy_J_per_K_mol_atoms": {"50 K": 0.2, "100 K": 1.3, "200 K": 4.2, "298 K": 7.4, "600 K": 16.6, "1000 K": 26.3}, "isochoric_heat_capacity_J_per_K_mol_atoms": {"50 K": 0.6, "100 K": 2.6, "200 K": 6.3, "298 K": 9.7, "600 K": 16.7, "1000 K": 20.9}, "isochoric_specific_heat_at_298_K_J_per_g_K": 1.29, "mean_on_site_force_constant_N_per_m": {"Al": 233, "H": 93}, "rms_displacement_along_one_axis_at_298_K_Å": {"Al": 0.084, "H": 0.154}, "rms_displacement_along_one_axis_at_0_K_Å": {"Al": 0.052, "H": 0.138}, "rms_displacement_by_axis_at_298_K_Å": {"Al": {"a": 0.084, "b": 0.085, "c": 0.082}, "H": {"a": 0.154, "b": 0.154, "c": 0.154}}}, "measured": ["Measured on AlH3 (R-3c): heat capacity 40.2 J/(mol K) (single crystal, 298 K).", "Measured on AlH3 (hexagonal, R-3c): heat capacity 9.61 cal/(mol K), or 10.1 J/(K·mol of atoms) (298.15 K, calorimetry).", "Measured on AlH3 (hexagonal, R-3c): heat capacity 9.61 cal/(mol K) (298.15 K, calorimetry).", "Measured on AlH3 (R-3c): standard entropy 30 J/(mol K) (298.15 K, evaluated compilation)."], "ground_state": {"method": "r²SCAN", "program": "dft", "energy_above_hull_meV_per_atom": 0, "magnetic_order": "none"}, "notes_on_the_results": {"notes": ["The optical frequencies at Γ are without the shift of the longitudinal modes, which takes none above the highest.", "The zone's boundary is listed only where a wave doubles the cell. The softest mode there has 90% of its kinetic energy on Al."]}, "run_times": {"this_property": ["r²SCAN single point, 27 runs (24 atoms, 48 k-points): 9 to 13 s each on 4 vCPUs (AMD EPYC), summing to 4.8 min.", "r²SCAN single point, 70 runs (48 atoms, 24 k-points): 4 to 13 s each on 16 vCPUs, summing to 8.2 min.", "r²SCAN DFPT permittivity and Born charges with their ground state (24 atoms, 36 k-points, further k-points of its own for the field's response): 9 s on 16 vCPUs (AMD EPYC).", "phonopy, phonon spectrum and thermal properties from given force constants (24 atoms): 14 s on 4 vCPUs (Intel Xeon).", "phonopy, phonon density of states from given force constants (24 atoms): 5 s on 4 vCPUs (Intel Xeon).", "phonopy, phonon dispersion from given force constants (24 atoms): 2 s on 4 vCPUs (Intel Xeon).", "Together these used 2.6 vCPU-hours."]}}